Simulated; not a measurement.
{"formula": "YH2", "space_group": "Fm-3m", "property": "an error bar on a formation energy", "method": {"name": "BEEF-vdW's ensemble, starting from the crystal as relaxed in r²SCAN", "program": "VASP 6.6.1", "settings": {"compare": "elements"}, "run_in": "BEEF-vdW", "as_run": ["Energies in BEEF-vdW, by VASP. Each spread is one standard deviation over its ensemble of functionals, with the structures and densities held.", "The crystal was relaxed again in BEEF-vdW, and its volume grew by 0.9%."], "by_quantity": ["formation energy: BEEF-vdW, with its ensemble's spread"], "in_general": "The crystal, its elements and competing phases are relaxed in BEEF-vdW, a trained functional with an ensemble of variants (Wellendorff et al., 2012). Of our 124 nonmagnetic compounds, 65% had a measured enthalpy within one spread. BEEF-vdW's formation enthalpies were 0.18 eV per atom too shallow for insulators, 0.12 for carbides, nitrides and borides, and about right for intermetallics. The spread misses errors that all variants share, as in NiO. VASP gives the energies, their parts, forces and stresses, and ASE makes the ensemble's members from the parts. Our own scripts step the structures to their minima, take differences between phases, and work out the members' spread and shares."}, "notes": ["Energies in BEEF-vdW, by VASP. Each spread is one standard deviation over its ensemble of functionals, with the structures and densities held.", "It wasn't set against any competing phase."], "values": {"formation_energy_in_BEEF-vdW_in_eV_per_atom": -0.658, "spread_of_the_formation_energy_over_BEEF-vdW's_ensemble_in_eV_per_atom": 0.123}, "structure": {"cell": {"a": 5.201}, "sites": [["Y", "4a", 0, 0, 0], ["H", "8c", 0.25, 0.25, 0.25]], "relaxed_in": "r²SCAN", "starting_structure": "a measured one from the Crystallography Open Database"}, "notes_on_the_results": {"notes": ["The crystal was relaxed again in BEEF-vdW, and its volume grew by 0.9%.", "Formation energy: −0.658 eV per atom, with a spread of 0.123, from hcp Y (space group P6_3/mmc) and H₂ molecules."], "on_the_method": {"uncertainty_of_the_calculation": {"formation energy": "0.12 eV per atom"}}}, "run_times": {"this_calculation": ["VASP, BEEF-vdW single point (3 atoms, 5×5×5 k-mesh, light settings): 11 s on 16 vCPUs (AMD EPYC).", "The learned potential PET-OMat, finite-difference Hessian to precondition DFT's relaxation, 2 runs (3 atoms): 9 to 13 s each on 4 vCPUs (Intel Xeon).", "VASP, BEEF-vdW relaxation, 2 runs (3 atoms, 3 steps): 39 s (15×15×15 k-mesh) and 43 s (8×8×8 k-mesh) on 16 vCPUs.", "VASP, BEEF-vdW single point with its error ensemble, 3 runs: from 16 s (3 atoms, 15×15×15 k-mesh) to 2.4 min (2 atoms, 1 k-point) on 16 vCPUs, summing to 3.2 min.", "Together these used 78 vCPU-minutes."]}}